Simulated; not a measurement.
{"formula": "InP", "space_group": "F-43m", "property": "point defect", "of": {"defect": "Cu on In's site"}, "method": {"name": "r²SCAN+rVV10 supercell at one k-point, searched from several starting structures in PBEsol, corrected for its size, and set against HSE06's band edges, with the energies of the states that are stable or nearly so from a larger supercell of 128 atoms", "program": "VASP 6.6.1, with our DFT code for the band edges and the permittivity, and pydefect 0.10.1 for the correction", "known_error": "Twenty-nine levels of Ti to Cu, nearly all in tetrahedral semiconductors, were 0.2 eV from measured ones on average, but both in gaps of over 3.5 eV were 0.8 too high; formation energies were 0.5 eV off for Schottky and Frenkel pairs, nearly all in halides, and a like calculation of neutral oxygen vacancies was 0.8 eV off; those tests had no larger supercell. This method failed a later check on 3d metals on a host atom's site, though it would have passed without the cases in Ge. It missed 8 of 35 measured levels, and we allowed at most a fifth. With each missed one put at a band edge, it was off by 19% of the gap on average, and a guess of mid-gap by 23%. That leaves out 10 more, which it hadn't been run for. Of the 19 in hosts other than Ge it missed 1, and was off by 10%, against that guess's 24%."}, "notes": ["Charges from 0 to −4 were calculated, in a supercell of 54 atoms whose images lie 12.5 Å apart. There, at one mean-value k-point, away from Γ, VASP relaxed 16 defect structures with PBEsol, and then, with r²SCAN+rVV10, the best at each charge that the defect held. A relaxation stops, often at its first step in the second functional, once it is predicted to gain under 4 meV more in the first or 8 meV in the second, and that gain is counted. One that runs out of steps may have up to 50 meV left. The size correction (after Kumagai and Oba) uses a static permittivity of 12.5."], "caution": "Some of these results are doubtful; see the notes after them.", "structure": {"cell": {"a": 5.886}, "sites": [["In", "4a", 0, 0, 0], ["P", "4c", 0.25, 0.25, 0.25]], "relaxed_in": "r²SCAN+rVV10", "starting_structure": "a measured one from the Crystallography Open Database"}, "values": {"host_band_gap_eV": 1.42, "stable_charges": [0, -1, -2], "further_charges_may_be_stable": true, "transition_levels": [{"charges": "0/-1", "above_valence_band_eV": 0.16, "below_conduction_band_eV": 1.26, "kind": "probably a shallow acceptor"}, {"charges": "-1/-2", "above_valence_band_eV": 0.84, "below_conduction_band_eV": 0.58}], "formation_energy_with_fermi_level_at_valence_band_top_eV": {"0": 2.05, "-1": 2.21, "-2": 3.04}, "formation_energy_with_fermi_level_in_mid_gap_eV": 1.5, "growth_for_these_energies": {"favours_the_defect": "most", "chemical_potentials_from_elements_at_0_K_eV": {"Cu": -0.07, "In": -0.49}, "in_equilibrium_with": ["solid Cu₂P from Alexandria", "solid CuP₂ from the Materials Project"]}, "unpaired_electrons": {"0": null, "-1": 1, "-2": 0}, "capture_of_a_carrier": {"charge_before": -2, "captures": "hole", "zero_phonon_line_eV": 0.84, "relaxation_energy_eV": 0.08, "mean_phonon_energy_meV": null, "huang_rhys_factor": null, "classical_barrier_to_nonradiative_capture_eV": null, "emission_peak_if_radiative_eV": 0.76, "emission_width_at_300_K_eV": 0.15}}, "measured": ["Measured on InP (F-43m): defect level above the valence band 0.06 eV (for Cu, acceptor)."], "ground_state": {"method": "r²SCAN+rVV10", "program": "our DFT code", "energy_above_hull_meV_per_atom": 0, "magnetic_order": "none"}, "notes_on_the_results": {"notes": ["Aligned by the mean electrostatic potential, HSE06's valence-band top lies 0.23 eV below r²SCAN+rVV10's, and its conduction-band bottom 0.12 eV above r²SCAN+rVV10's, whose gap is 1.06 eV with the supercell's settings. Unless it is said below, a deep level stays put while those edges move, so its depth changes by that edge's shift.", "With r²SCAN+rVV10, VASP also relaxed the states that are stable or nearly so in a larger supercell, of 128 atoms whose images lie 16.6 Å apart, and corrected them likewise. That changed their energies by +0.01 eV at 0, +0.07 eV at −1 and −0.01 eV at −2. The results include those changes, while the structures, the relaxation that follows a capture and any other state's energy are the first cell's. Counting from the valence-band top, the first cell alone gave (0/−1) at 0.10 eV; (−1/−2) at 0.92 eV.", "At a charge of 0 the hole has a wide orbital made of the band's own states, so that hole's energy is counted from the valence-band top, and moves with it from r²SCAN to HSE06.", "At a charge of −2, it has 4 P at 2.30 Å, where In had 4 P at 2.55 Å. At a charge of −1, with one unpaired electron and 54% of the atoms' spin on one Cu and two P, it has 4 P at 2.29 to 2.33 Å, where In had 4 P at 2.55 Å. At a charge of 0, with two unpaired electrons, it has 4 P at 2.30 to 2.34 Å, where In had 4 P at 2.55 Å.", "At a charge of −2 the defect can capture a hole from the valence-band top, which frees 0.84 eV. The atoms then move, by 1.4 amu^½ Å in mass-weighted distance, and give 0.08 eV to phonons, so the emission peaks at 0.76 eV. Of that relaxation, 0.03 eV is the correction for the cell's size, mostly for the ions' polarisation beyond it. The motion and its forces are only those within the cell. They relax too little within the cell for the phonons' energy to be told from noise, but by a classical estimate the band is 0.15 eV wide at half its height at 300 K. As it came, that energy is 24 meV, for a Huang–Rhys factor of 3.3, which is only for information. The two states' parabolas cross 1.8 eV up, which is the classical barrier to capture without light. Any error in HSE06's gap passes into these energies. This isn't the light of a transition within Cu's own d or f shells, which wasn't calculated. With so little relaxation the barrier can't be told from noise either. In our tests in GaN, this method's emission peaks were 0.15 to 0.9 eV too low.", "Where Cu has a partly filled d or f shell, its levels are less sure, since r²SCAN misplaces such a shell. The spin isn't settled, since in the first supercell, with no unpaired electrons the charge of 0 lies only about 0.09 eV higher than with two. No run was made at a positive charge, since the search stops where PBEsol shows no level of the defect's own for more holes, so such a state isn't ruled out.", "The level (0/−1) is probably shallow, since nearly all of its depth is the correction for the cell's size. Each charge's spin was chosen at a k-point that splits degenerate levels, and in PBEsol unless another came close there, so a higher one may be the true one. Only the nearest neighbours are listed, so longer bonds may be left out.", "The functionals r²SCAN+rVV10, HSE06 and DD-RSH-CAM agree that this defect can turn negative (an acceptor level), and that it is stable at a charge of 0, −1 and −2. A level counts here however deep it is, and needn't dope the crystal. Further charges may be stable in each. The one level that can be compared is (−1/−2): r²SCAN+rVV10, HSE06 and DD-RSH-CAM put it 59%, 54% and 84% of the way up their gaps, and differ by 30% of the gap. Levels that aren't settled in HSE06 or DD-RSH-CAM are left out of this comparison, and the functionals may differ more on those. These results aren't independent: each hybrid starts from r²SCAN+rVV10's structures and spins and tries no other charge, and r²SCAN+rVV10 takes HSE06's band edges.", "Across a series of dopants on In's site in this crystal, r²SCAN+rVV10, HSE06 and DD-RSH-CAM mostly agree on the trend of the levels that all three give as values. Among 12 dopants, 31 pairs of those levels have the same charges and lie at least 5% of the gap apart in some functional, and all three put 28 of these pairs in the same order. That leaves out any level that one of them doesn't settle, on which they may agree less. On whether a dopant can turn positive, negative, both or neither anywhere in the gap, they agree for 19 of the 21 whose stable charges all three give.", "The remaining notes are on the crystal's structure and ground state.", "At its size, the gap in r²SCAN+rVV10 is typically 20 to 40% too narrow, by our tests, and can be under half the real one."]}, "run_times": {"this_property": ["Our DFT code, r²SCAN single point, 2 runs (2 atoms): 2 s (6×6×6 k-mesh) and 3 s (9×9×9 k-mesh) on 4 vCPUs (Intel Xeon).", "Our DFT code, r²SCAN single point with band energies, 3 runs (2 atoms): from 4 s (7×7×7 k-mesh, bands at 4 k-points) to 7 s (6×6×6 k-mesh, bands at 45 k-points) on 4 vCPUs, summing to 17 s.", "Our DFT code, HSE06 single point with band energies (2 atoms, 7×7×7 k-mesh, bands at 2 k-points): 11 s on 16 vCPUs (AMD EPYC).", "Our DFT code, r²SCAN DFPT Γ-point phonons, permittivity and Born charges with their ground state (2 atoms, 432 k-points, 2,000-point k-mesh for the density and further k-points of its own for the field's response): 14 s on 4 vCPUs (AMD EPYC).", "pydefect, finite-size charge corrections, 20 runs: 2 to 3 s each on 4 vCPUs (AMD EPYC), summing to 54 s.", "Its runs, timed or not, include those on the perfect crystal, and any on an element, but not those behind its hull of competing phases."]}}